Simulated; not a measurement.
{"formula": "SiC", "space_group": "P3m1", "property": "Bader charges", "method": {"name": "r²SCAN, with Bader's analysis of the density", "program": "our DFT code", "known_error": "In our tests on over 100 crystals, our DFT code's and VASP's mean charges of an element differed by 0.01 e in the median, and by about 0.3 e at most, in perchlorates, where our DFT code's match a calculation with all the electrons."}, "notes": ["A Bader charge is not an oxidation state: in a salt it's usually smaller, and in an alloy it also counts how the atoms share the space.", "Our own script averages the atoms' charges, and gives any maximum of the density on a bond between two like atoms of a non-metal or metalloid to those atoms.", "The remaining notes are on the crystal's structure and ground state.", "The gap in r²SCAN is typically 20 to 30% too narrow, by our tests."], "caution": "The crystal's structure or ground state is in some doubt; see the notes after the results.", "structure": {"cell": {"a": 3.078, "c": 25.182}, "sites": [["Si", "1a", 0, 0, 0], ["Si", "1a", 0, 0, 0.2001], ["Si", "1a", 0, 0, 0.4001], ["Si", "1a", 0, 0, 0.6002], ["Si", "1b", "1/3", "2/3", 0.1001], ["Si", "1b", "1/3", "2/3", 0.5002], ["Si", "1b", "1/3", "2/3", 0.8001], ["Si", "1c", "2/3", "1/3", 0.3001], ["Si", "1c", "2/3", "1/3", 0.7], ["Si", "1c", "2/3", "1/3", 0.9001], ["C", "1a", 0, 0, 0.075], ["C", "1a", 0, 0, 0.275], ["C", "1a", 0, 0, 0.4751], ["C", "1a", 0, 0, 0.6752], ["C", "1b", "1/3", "2/3", 0.1753], ["C", "1b", "1/3", "2/3", 0.5754], ["C", "1b", "1/3", "2/3", 0.8753], ["C", "1c", "2/3", "1/3", 0.3753], ["C", "1c", "2/3", "1/3", 0.775], ["C", "1c", "2/3", "1/3", 0.9751]], "relaxed_in": "r²SCAN", "starting_structure": "a measured one from the Crystallography Open Database"}, "values": {"mean_charges_e": {"Si": 2.88, "C": -2.88}, "mean_basin_volumes_Å3": {"Si": 4.3, "C": 16.4}}, "ground_state": {"method": "r²SCAN", "program": "our DFT code", "energy_above_hull_meV_per_atom": 0, "magnetic_order": "none"}, "notes_on_the_results": {"notes": ["The remaining notes are on the crystal's structure and ground state.", "Another structure of this formula is level with the crystal within the error of its estimate. The estimate rests on a stored DFT result in VASP's r²SCAN, shifted by a fit to the scale of our DFT code's r²SCAN. Only the shift depends on a structure that a learned potential relaxed."]}, "run_times": {"this_property": ["Our DFT code, r²SCAN single point with Bader charges (20 atoms, 225 k-points): 34 s on 4 vCPUs (AMD EPYC)."]}}